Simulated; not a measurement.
{"formula": "Cs2NaFeCl6", "space_group": "Fm-3m", "property": "a magnetic insulator's quasiparticle gap, and each spin's band edges", "method": {"name": "spin-polarised G₀W₀, starting from the crystal as relaxed in r²SCAN+U+rVV10 (U = 2.5 eV on Fe)", "program": "VASP 6.6.1", "settings": {"start": "HSE06"}, "as_run": ["G₀W₀ from HSE06, by VASP, on its structure and magnetic order from r²SCAN+U+rVV10, with the screening's full dependence on frequency and without spin–orbit coupling or phonons. The d orbitals of Fe are filled as in the ground state, but neither HSE06 nor G₀W₀ has a U.", "The shifts are those of like states in self-consistent r²SCAN+U, at the edges' k-points and others near them in energy. That run has a U of 4 eV, starts from the collinear filling of the d orbitals, and tries no other."], "by_quantity": ["band gap, least direct gap: G₀W₀ from HSE06", "band gap: G₀W₀ from HSE06 with spin–orbit coupling"], "spin_orbit_shift_from": {"band gap": "r²SCAN+U"}, "in_general": "One step of many-body perturbation theory corrects each spin's band edges, in the ground state's magnetic order. Multiplets and phonons are left out, as is spin–orbit coupling unless named. Against 15 magnets' measured, mostly optical gaps, G₀W₀ from r²SCAN missed by 0.35 eV on average. From HSE06 it was near for Mn²⁺, and otherwise 0.8–1.8 eV too wide. In one more, nearly gapless in r²SCAN, both were far too narrow. VASP calculates every self-energy. Our own scripts extrapolate its results in mesh and basis, carry the basis's effect from state to state by a fit, interpolate between k-points, and add spin–orbit shifts from r²SCAN+U, or else PBEsol+U.", "caveats": ["In tests on several magnets, a second GW code with other pseudopotentials gave gaps up to 0.6 eV wider or narrower, which the stated numerical error doesn't cover."]}, "caution": "Some of these results are doubtful; see the notes after them.", "structure": {"cell": {"a": 10.265}, "sites": [["Cs", "8c", 0.25, 0.25, 0.25], ["Na", "4a", 0, 0, 0], ["Fe", "4b", 0.5, 0.5, 0.5], ["Cl", "24e", 0.2664, 0, 0]], "relaxed_in": "r²SCAN+U+rVV10 (U = 2.5 eV on Fe)", "starting_structure": "a measured one from the Crystallography Open Database"}, "values": {"band_gap_by_G₀W₀_from_HSE06_in_eV": 4.78, "least_direct_gap_within_one_spin_by_G₀W₀_from_HSE06_in_eV": 4.78, "splitting_of_the_conduction_edge_between_the_spins_by_G₀W₀_from_HSE06_in_eV": 0, "splitting_of_the_valence_edge_between_the_spins_by_G₀W₀_from_HSE06_in_eV": 0, "edges_in_opposite_spins_by_G₀W₀_from_HSE06": false, "band_gap_of_the_HSE06_run_from_which_G₀W₀_starts_in_eV": 3.11, "margin_from_the_conduction_edge_up_to_the_lowest_empty_d_level_by_G₀W₀_from_HSE06_in_eV": 0, "band_gap_by_G₀W₀_from_HSE06_with_spin–orbit_coupling_in_eV": 4.75, "splitting_of_the_conduction_edge_between_the_spins_by_G₀W₀_from_HSE06_with_spin–orbit_coupling_in_eV": 0, "margin_from_the_conduction_edge_up_to_the_lowest_empty_d_level_by_G₀W₀_from_HSE06_with_spin–orbit_coupling_in_eV": 0}, "notes_on_the_results": {"notes": ["G₀W₀ from HSE06, by VASP, on its structure and magnetic order from r²SCAN+U+rVV10, with the screening's full dependence on frequency and without spin–orbit coupling or phonons. The d orbitals of Fe are filled as in the ground state, but neither HSE06 nor G₀W₀ has a U.", "Band gap by G₀W₀: 4.78 eV, direct. That is in the zone of the magnetic cell, which is twice as large as the crystal's primitive cell and folds its bands. Other k-points, in another valley or along a flat band, lie so near an edge in energy that whether the gap is direct is too close to tell.", "By their charge within the atoms' spheres, the states at the top are 70% Cl p, and those at the bottom 79% Fe d. In these runs HSE06's own gap is 3.11 eV. The electrons' permittivity ε∞, in the RPA on HSE06's orbitals, is 2.7 on the finest mesh. The quasiparticles' weights Z are 0.79 at the top and 0.69 at the bottom.", "Convergence: meshes of 2 and 8 k-points, with the screening and the empty bands cut off at 100 eV, put the two edge states 5.05 eV apart. Extrapolating the mesh changes that by 0.00 eV, and extrapolating the basis by −0.28 eV. These steps are numerical, and only their sum is G₀W₀'s gap. The basis's effect was found by G₀W₀ from r²SCAN+U on a coarse mesh, in the chemical cell with parallel spins, with cutoffs of up to 320 eV, and carried to these states by a fit on their orbitals. The gap's numerical error is about ±0.16 eV, mostly from the basis.", "With spin–orbit coupling and the spins along c, the gap is 4.75 eV. The shifts are those of like states in self-consistent r²SCAN+U, at the edges' k-points and others near them in energy. That run has a U of 4 eV, starts from the collinear filling of the d orbitals, and tries no other."], "on_the_method": {"caveats": ["Its least direct gap is in the zone of its magnetic cell, which is larger than the crystal's primitive cell and folds its bands, so an indirect gap can appear direct.", "The gap's numerical error is about ±0.16 eV, mostly from the basis."], "uncertainty_of_the_calculation": {"band gap": "0.16 eV"}}}, "run_times": {"this_calculation": ["VASP, G₀W₀@HSE06 quasiparticle energies with ground states in r²SCAN+U and HSE06 (20 atoms, 2 k-points, 1,312 bands, 100 eV screening cutoff, spin-polarised): 39 min on 16 vCPUs (Intel Xeon).", "VASP, G₀W₀@HSE06 quasiparticle energies with ground states in r²SCAN+U and HSE06 (20 atoms, 2×2×2 k-mesh, 1,312 bands, 100 eV screening cutoff, spin-polarised): 3.2 h on 32 vCPUs (Intel Xeon).", "VASP, G₀W₀@r²SCAN+U quasiparticle energies with their ground state (10 atoms, 1 k-point, 656 bands, 100 eV screening cutoff, spin-polarised): 4.0 min on 16 vCPUs (AMD EPYC).", "VASP, G₀W₀@r²SCAN+U quasiparticle energies with their ground state, 2 runs (10 atoms, 1 k-point, spin-polarised): 15 min (2,624 bands, 260 eV screening cutoff) and 20 min (3,552 bands, 320 eV screening cutoff) on 32 vCPUs.", "VASP, r²SCAN+U band energies with and without spin–orbit coupling, including their ground state (20 atoms, 1 k-point, spin-polarised): 24 min on 16 vCPUs (Intel Xeon).", "Together these used 138 vCPU-hours."]}}